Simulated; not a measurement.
{"formula": "MgWO4", "space_group": "Pbcn", "property": "electric field gradients and quadrupole couplings", "method": {"name": "r²SCAN", "program": "dft", "known_error": "In our tests on 74 crystals, 83 quadrupole couplings of various elements lay typically 10% from the measured ones, and within 25% four times in five, though small ones can be far off."}, "notes": ["The gradients are for atoms at rest. Vzz is the tensor's principal value of largest size. A coupling is the size of eQVzz/h, for the isotope's tabulated quadrupole moment Q (Stone, IAEA, INDC(NDS)-0833, 2021). A site's number counts its element's sites in the structure's order.", "Spin–orbit coupling is left out, which can move the gradients at and beside W. In our tests it moved some heavy elements' by next to nothing, and Bi's in Bi₂Se₃ by over half.", "We haven't compared a gradient at W with measurement, so the known error doesn't cover it.", "The remaining notes are on the crystal's structure and ground state.", "In a wide-gap oxide of Ti, V, Nb, Ta, Mo or W, the gap in r²SCAN is typically 0 to 15% below the measured edge of absorption, by our tests."], "caution": "Some of these results are doubtful; see the notes after them.", "structure": {"cell": {"a": 4.691, "b": 5.733, "c": 9.952}, "sites": [["Mg", "4a", 0, 0, 0], ["W", "4c", 0, 0.3546, 0.25], ["O", "8d", 0.1941, 0.2765, 0.0953], ["O", "8d", 0.2425, 0.0484, 0.3258]], "relaxed_in": "r²SCAN", "starting_structure": "a calculated one from the Alexandria database"}, "values": {"sites": {"Mg": {"Vzz_1e21_V_per_m2": -1.38, "asymmetry": 0.64, "Vzz_axis": "at 16° to its shortest bond (to O)", "isotope": "25Mg", "quadrupole_coupling_size_MHz": 6.63, "highest_NQR_line_MHz": 1.86}, "W": {"Vzz_1e21_V_per_m2": -53.0, "asymmetry": 0.32}, "O1": {"Vzz_1e21_V_per_m2": -4.0, "asymmetry": 0.81, "isotope": "17O", "quadrupole_coupling_size_MHz": 2.48, "highest_NQR_line_MHz": 0.675}, "O2": {"Vzz_1e21_V_per_m2": 3.8, "asymmetry": 0.83, "isotope": "17O", "quadrupole_coupling_size_MHz": 2.35, "highest_NQR_line_MHz": 0.639}}}, "ground_state": {"method": "r²SCAN", "program": "dft", "energy_above_hull_meV_per_atom": 49, "magnetic_order": "none"}, "notes_on_the_results": {"notes": ["Where the asymmetry is near 1, Vzz's sign and axis say little.", "The remaining notes are on the crystal's structure and ground state.", "The crystal lies 49 meV per atom above another structure of this formula, a measured one (COD 9013903) in space group P2/c."]}, "run_times": {"this_property": ["r²SCAN single point with electric field gradients (24 atoms, 144 k-points): 17 s on 4 vCPUs (AMD EPYC)."]}}